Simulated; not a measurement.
{"fragment": "Ni(dmap)2", "formula": "NiC10H24N2O2", "covered_by": "Ni*, 12 in the cell, or 7.8 a nm²", "abbreviations": {"dmap": "1-dimethylamino-2-propoxide, C5H12NO"}, "face": "NiSi(111)", "about": "Part of a network of reactions for the thermal atomic layer deposition of NiSi on itself. The slab was cut from the crystal at rev-vdW-DF2's lattice (a = 5.156, b = 3.364, c = 5.600 Å), and is 8.2 Å thick, with its lowest 57% of atoms held and Ni and Si outermost. In rev-vdW-DF2 it had the lowest surface energy, by only 1 to 3%, of 39 endings of 9 low-index faces that aren't polar, each in its smallest cell, at chemical potentials midway between those of the film's equilibria with its two neighbouring solids. In rev-vdW-DF2's tests of this slab with Cl, CO and an adatom, a finer k-mesh than the energies' moved an energy of adsorption by up to 0.01 eV (0.8%), a wider cell (where the site was the same) by 0.009 eV (0.7%), and more held layers by 0.03 eV (2.3%), where the percentages are of those energies' mean size.", "method": "Plane-wave PAW DFT in our DFT code. rev-vdW-DF2 made the structures and vibrations, from starts that learned potentials proposed, and r²SCAN+rVV10, optB88-vdW and RPBE are single points on those structures. optB88-vdW is close kin to rev-vdW-DF2, so their agreement shows little. RPBE has no dispersion, so it binds large fragments too weakly, to the slab and to each other. A star marks what is adsorbed. Energies are electronic, with no zero-point energy unless they say so. PET-MAD ran with D3 dispersion. The slab is Ni56Si64, with its lowest 68 atoms held, in a cell of 1.54 nm² by 27.5 Å, with a dipole correction. Its k-mesh is 2×2 shifted for structures and 3×3 shifted for energies, which are extrapolated from a Gaussian smearing of 0.2 eV. Each energy had a search for lower electronic states. rev-vdW-DF2's also tested for a magnet, and the other methods have spin only where it found one. But r²SCAN+rVV10, which favours magnets, was tried with spin on this layer in any case. In a bond or a structure the slab's atoms are marked (s) and the layer's (l), and z is from the slab's highest atom under the layer alone. Atoms count as bonded within 1.22 times the sum of their covalent radii plus 0.1 Å, and hollows of different stacking aren't told apart. Wavenumbers are with the slab held still, so by the reduced mass the stretch of a bond to one of its atoms is too low, by up to about half where that atom is much the lighter. The layer is held still too, so the stretch of a heavy atom's bond to one of its light atoms can be several times too low. The layer serves as the surface. Its atoms stay near their places in the lowest arrangement found in which all touch the slab, and none of the slab's moves by over about 1.8 Å. Each energy is taken against that layer alone. Whatever the equation names is added to the whole layer. Whether such a layer would form, or last at a process's temperature, isn't tested here.", "the_layer_alone_in_rev-vdW-DF2": {"copies_by_their_bonds": {"Ni to 4 Ni and 4 Si": 4, "Ni to 1 Ni and 4 Si": 4, "Ni to 2 Ni and 3 Si": 4}, "contacts_of_bonding_length_between_copies": {"Ni–Ni": 12}, "it_rebuilds_the_face": "It moves atoms of the slab by up to about 1.1 Å."}, "known_errors": ["Against 9 binding energies of H, O and small molecules on Ru, Rh and Ir, derived from measurements, the mean absolute error was 0.33 eV (29% of the mean size) in rev-vdW-DF2, 0.49 (43%) in r²SCAN+rVV10, 0.33 (29%) in optB88-vdW and 0.29 (25%) in RPBE. In rev-vdW-DF2, all of them were too strong. RPBE's error is mostly that of NH₃ and two alkanes, which it binds too weakly or not at all. In rev-vdW-DF2, 7 differences between them of over 0.2 eV (0.61 on average) were 25% off, and 100% had the right sign. So rev-vdW-DF2 missed our pass mark (0.2 eV and 25%, with differences under 50% off and 85% right in sign). Trends between faces are barely tested. No measured case had a halogen, a precursor or a large ligand, or was on Mo or a compound.", "In all 26 whole reactions that were checked against tabulated enthalpies (of metal halides, carbonyls and RuO₄), all four methods put the way from the gaseous precursor to the film too far uphill, by a mean 1.6 to 1.9 eV a molecule (47% to 57% of the mean size). Their spread doesn't show this error, and how it's shared among the steps is unknown.", "That check is of clean faces. Among spectators only two values were checked, water's binding among O on Ru and CO's barrier to burning among O on Rh (with 0.44 of a layer, against the measured 0.5), and the mean absolute error was 0.18 eV (20% of the mean size) in rev-vdW-DF2, 0.33 (37%) in r²SCAN+rVV10, 0.18 (21%) in optB88-vdW and 0.27 (30%) in RPBE. These are too few for a pass.", "A lower arrangement may exist. A fragment that is no step's reactant has seldom had such a start.", "Of 161 random states and tops on covered faces, a search twice as long from another seed found one lower by over 0.1 eV for 29 (18%), by 1.12 eV at most, and only a higher one for 25. It found one for 1 of the 2 that had none.", "In 14 random cases with no spin in the narrower cells, VASP's r²SCAN+rVV10 gave the saddles' heights over their two ends within 0.008 eV of this program's on average (1.0% of their mean size), and 0.04 eV at worst."], "search": "The learned potential PET-MAD relaxed 112 starts, and then 96 changes to the lowest. The starts brought the free molecule down onto the layer, and as that could bond its centre to the surface, 72 more were docked. Another learned potential relaxed the lowest again, with more starts. DFT relaxed 4 of the proposed structures.", "reaction": "Ni(dmap)2(g) → Ni(dmap)2*", "its_energy_eV": {"covered": {"rev-vdW-DF2": -3.25, "r²SCAN+rVV10": -3.63, "optB88-vdW": -3.47, "RPBE": -0.93, "range": "2.70 eV, 96% of their mean size (0.38 eV without RPBE)", "signs": "agree"}, "clean": {"rev-vdW-DF2": -4.71, "r²SCAN+rVV10": -5.07, "optB88-vdW": -4.87, "RPBE": -2.73}}, "rise_from_the_clean_face_eV": {"rev-vdW-DF2": 1.46, "r²SCAN+rVV10": 1.44, "optB88-vdW": 1.4, "RPBE": 1.79, "range": "0.39 eV, 26% of their mean size (0.06 eV without RPBE)", "signs": "agree"}, "in_rev-vdW-DF2": {"bonded": "Ni to 2 Ni and 1 Si; O to 1 Ni; O to 1 Si", "bonded_on_the_clean_face": "Ni to 2 Ni and 3 Si; O to 1 Si (×2)", "bonds_to_the_slab_Å": {"Ni1–Ni(l)": [2.41, 2.61], "Ni1–Si(s)": [2.56], "O8–Ni(l)": [1.91], "O27–Si(s)": [1.78]}, "own_bonds_Å": {"C2–C6": 1.52, "Ni1–O8": 1.89, "C6–O8": 1.44, "C6–C9": 1.52, "C9–N12": 1.48, "N12–C13": 1.47, "N12–C17": 1.47, "C21–C25": 1.52, "Ni1–O27": 1.95, "C25–O27": 1.47, "C25–C28": 1.52, "Ni1–N31": 2.2, "C28–N31": 1.47, "N31–C32": 1.47, "N31–C36": 1.47}, "bader_charge_e": -0.53, "bader_charges_e": {"Ni1": 0.64, "C2": 0.02, "C6": 0.48, "O8": -1.0, "C9": 0.31, "N12": -0.94, "C13": 0.33, "C17": 0.29, "C21": 0.01, "C25": 0.42, "O27": -1.25, "C28": 0.32, "N31": -0.94, "C32": 0.29, "C36": 0.32}, "work_function_eV": {"the_layer_alone": 4.9, "with_it": 3.48}, "structure_Å": "Ni1 0.00 0.00 1.99; C2 -3.89 0.86 3.21; H3 -3.91 0.13 4.03; H4 -4.37 1.79 3.54; H5 -4.46 0.44 2.37; C6 -2.46 1.13 2.77; H7 -2.48 1.86 1.93; O8 -1.86 -0.10 2.32; C9 -1.58 1.68 3.89; H10 -1.99 2.64 4.26; H11 -1.60 0.96 4.73; N12 -0.19 1.83 3.44; C13 0.74 1.92 4.57; H14 0.57 2.83 5.17; H15 1.77 1.94 4.18; H16 0.62 1.05 5.22; C17 -0.03 3.06 2.63; H18 -0.73 3.06 1.78; H19 0.99 3.12 2.24; H20 -0.23 3.96 3.25; C21 4.06 -0.40 2.96; H22 4.62 -1.23 3.42; H23 3.96 0.42 3.69; H24 4.64 -0.03 2.11; C25 2.70 -0.89 2.51; H26 2.81 -1.68 1.74; O27 1.94 0.21 1.89; C28 1.88 -1.40 3.69; H29 1.88 -0.63 4.48; H30 2.38 -2.30 4.10; N31 0.48 -1.68 3.33; C32 0.37 -2.96 2.61; H33 -0.67 -3.10 2.28; H34 0.67 -3.81 3.25; H35 1.01 -2.95 1.71; C36 -0.37 -1.76 4.52; H37 -0.10 -2.63 5.15; H38 -0.27 -0.85 5.13; H39 -1.42 -1.85 4.20; Si(s) 0.05 -0.78 -0.44; Ni(l) -2.04 -0.65 0.50; Ni(l) -0.27 1.38 0.03; Si(s) 2.34 0.77 0.25"}, "notes": ["Ni(dmap)2* is bound differently on the clean face (Ni to 2 Ni and 3 Si; O to 1 Si (×2)), so the two faces' values are of unlike states."], "notes_on_the_results": {"doubts": ["In rev-vdW-DF2 1 of 6 starts of Ni(dmap)2* on the clean face didn't stay as they were. The lowest of those became Ni(dmap)* + dmap*, 0.53 eV above the given state, which may be short-lived."]}, "run_times": ["a search for a fragment's layers with the learned potential PET-MAD (157 atoms): 8,563 s on 16 vCPUs (AMD EPYC).", "anneals by molecular dynamics, and relaxations with a learned potential, and not DFT (132 atoms): 110 s on one shared H100.", "relaxations with a learned potential, and not DFT, 2 runs (132 to 171 atoms): 2 to 45 s each on one shared H100.", "rev-vdW-DF2 relaxation of a slab in our DFT code, 8 runs (132 to 171 atoms): 207 to 1,234 s each on 16 vCPUs (AMD EPYC, Intel Xeon).", "rev-vdW-DF2 single point on a slab in our DFT code, with a search for lower electronic states, 3 runs (132 atoms): 91 to 1,531 s each on 16 vCPUs (Intel Xeon).", "a search for a fragment's poses with the learned potential PET-MAD (171 atoms): 2,714 s on 16 vCPUs (Intel Xeon).", "r²SCAN+rVV10 single point on a slab in our DFT code, with a search for lower electronic states, 2 runs (132 to 171 atoms): 255 to 1,202 s each on 16 vCPUs (AMD EPYC, Intel Xeon).", "optB88-vdW single point on a slab in our DFT code, with a search for lower electronic states, 2 runs (132 to 171 atoms): 182 to 203 s each on 16 vCPUs (Intel Xeon).", "RPBE single point on a slab in our DFT code, with a search for lower electronic states, 2 runs (132 to 171 atoms): 84 to 141 s each on 16 vCPUs (AMD EPYC, Intel Xeon).", "r²SCAN+rVV10 single point on a slab in our DFT code, with a search for lower electronic states, 2 runs (132 to 171 atoms): 396 to 835 s each on 32 vCPUs (AMD EPYC).", "a run of our DFT code that needed more memory (171 atoms): 770 s on 16 vCPUs (AMD EPYC).", "rev-vdW-DF2 single point on a slab in our DFT code, with a search for lower electronic states (171 atoms): 594 s on 32 vCPUs (Intel Xeon).", "rev-vdW-DF2 force constants of an adsorbate by finite differences in our DFT code, 7 runs (171 atoms): 953 to 2,183 s each on 16 vCPUs (AMD EPYC, Intel Xeon)."]}